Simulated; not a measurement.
{"formula": "Ca3AuAl3", "space_group": "C2/m", "property": "optical response and colour of a metal", "method": {"name": "r²SCAN", "program": "dft", "known_error": "In our tests on 21 metals, its reflectance near 633 nm missed the measured one by 4 percentage points in the median, but by 19 to 28 in copper, TiN and AuAl₂, and in an earlier test by 38 in VN."}, "notes": ["The spectrum is that of independent particles, without local fields or spin–orbit coupling. The free electrons' damping isn't calculated, but taken as 0.1 eV. The transitions between bands are smeared by 0.1 eV, and their lifetimes, which would smooth peaks and dips, are left out.", "A reflectance is a flat surface's at normal incidence, and the colour is that of its mirror reflection in daylight. They and ε are means over polarisations. The film is free-standing and has that mean ε, and the sunlight is AM1.5G. The sphere is far smaller than the wavelength, and a value for a range is a mean over photon energy.", "The lowest plasmon is taken as the first energy at which ε₁ rises through zero with an ε₂ under 2, or under 5 if that zero is sharp. The strongest peak of energy loss can lie far higher. Over 8 eV ε₁ often grazes zero, so the plasmon can be many eV wide, and another zero could have counted. Its energy hasn't been tested against measurement."], "values": {"unscreened_plasma_energy_of_free_electrons_eV": 3.29, "least_unscreened_plasma_energy_over_polarisations_eV": 2.49, "polarisation_of_plasmon_and_onset": "in the direction in which the crystal conducts best", "lowest_plasmon_eV": 11.84, "interband_onset_eV": null, "reflectance_percent": {"450 nm": 49, "550 nm": 60, "633 nm": 61, "650 nm": 62}, "permittivity_at_633_nm": {"ε1": -7.4, "ε2": 14}, "interband_ε2": {"0.5 eV": 54, "0.75 eV": 38, "1 eV": 28, "1.25 eV": 22, "1.5 eV": 24, "2 eV": 14, "3 eV": 7.4, "5 eV": 5.0}, "plasmonic_quality_−ε1/ε2_at_633_nm": 0.52, "colour_CIELAB": {"L*": 81, "a*": 0, "b*": 9, "C*": 9}, "sunlight_absorbed_by_an_opaque_piece_percent": 39, "daylight_through_a_10_nm_film_percent": 35, "width_of_hyperbolic_range_eV": 0.0, "absorption_of_a_small_sphere_in_water_um2_per_um3": {"400 to 700 nm": 27, "700 to 1350 nm": 5.9}, "mean_interband_ε2_from_800_to_2500_nm": 31}, "structure": {"cell": {"a": 11.115, "b": 4.547, "c": 15.009, "beta": 110.13}, "sites": [["Ca", "4i", 0.0249, 0, 0.3831], ["Ca", "4i", 0.1064, 0, 0.922], ["Ca", "4i", 0.2492, 0, 0.2322], ["Au", "4i", 0.2544, 0, 0.6062], ["Al", "4i", 0.3493, 0, 0.4621], ["Al", "4i", 0.3998, 0, 0.9217], ["Al", "4i", 0.4514, 0, 0.7625]], "relaxed_in": "r²SCAN", "starting_structure": "a calculated one from the Alexandria database"}, "ground_state": {"method": "r²SCAN", "program": "dft", "energy_above_hull_meV_per_atom": 62, "magnetic_order": "none"}, "notes_on_the_results": {"notes": ["The free electrons' plasma energy is 3.29 eV (4.3 along b, 2.8 at 44° from c and 2.5 at 24° from a). The plasmon is given for light polarised in the direction in which the crystal conducts best. That polarisation's ε₁ first rises through zero at 4.16 eV, but with an ε₂ of 5.2 that is too damped to count as a plasmon. The lowest zero that is sharp, or has little loss, is the plasmon at 11.84 eV.", "For light polarised in the direction in which the crystal conducts best, the ε₂ of the transitions between bands is already over 1 at 0.3 eV, the lowest energy that is looked at, so no onset is given. A clear window, in which it stays under 1 just above the plasmon, is looked for only where the plasmon lies under 5 eV.", "At 633 nm, by axis, ε is −11 + 14i nearly perpendicular to the ab plane, −6.3 + 9.9i along b and −4.3 + 18i at 8° from a. Depending on the polarisation, the reflectance runs from 57 to 68%, a contrast of 10 points by the unrounded values.", "The absorption of a small sphere of it in water has no strong, clear peak between 0.5 and 5 eV, but rises to 78 μm² per μm³ by 5 eV. The sphere's plasmon needs ε₁ near −3.5 and a small ε₂.", "From 4.17 eV to 5.35 eV, ε₁ is negative for one polarisation and positive for another, and that is the widest of several such stretches. But to count as hyperbolic it has to be larger in size than ε₂ in both, and no such range is 0.05 eV wide. Within that stretch it comes nearest at 4.64 eV, where ε is −1.5 + 4.5i at 32° from c and 0.59 + 4.6i at 12° from a."]}, "run_times": {"this_property": ["r²SCAN single point with independent-particle optics (14 atoms, 200 k-points, 100-point k-mesh for the optics, 190 bands, k·p interpolation between the k-points): 64 s on 16 vCPUs (AMD EPYC)."]}}